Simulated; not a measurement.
{"formula": "Ba14Sn3As12", "space_group": "R3", "property": "band gap under pressure", "method": {"name": "r²SCAN+rVV10, from cells of slightly less and more volume with the shape and atoms relaxed, at 0 K", "program": "dft", "known_error": "In our tests of r²SCAN on nine mostly stiff crystals without moments, the gap's dE/d ln V was on average 1.0 eV from the measured one and its dE/dP 7 meV per GPa, though a soft crystal's error per GPa can be many times that."}, "notes": ["The slopes leave out spin–orbit coupling, which can change them.", "The remaining notes are on the crystal's structure and ground state.", "The gap in r²SCAN+rVV10 is typically 20 to 30% too narrow, by our tests."], "caution": "Some of these results are doubtful; see the notes after them.", "values": {"gap_slope_with_pressure_meV_per_GPa": 20.4, "gap_slope_with_log_volume_eV": -0.73, "least_direct_gap_slope_with_log_volume_eV": -0.48, "hydrostatic_bulk_modulus_GPa": 35.9}, "structure": {"cell": {"a": 13.644, "c": 18.147}, "sites": [["Ba", "3a", 0, 0, 0], ["Ba", "3a", 0, 0, 0.2127], ["Ba", "9b", 0.04, 0.4406, 0.825], ["Ba", "9b", 0.0485, 0.5983, 0.0879], ["Ba", "9b", 0.0472, 0.5978, 0.5833], ["Ba", "9b", 0.0669, 0.2551, 0.6778], ["Sn", "3a", 0, 0, 0.3987], ["Sn", "3a", 0, 0, 0.5584], ["Sn", "3a", 0, 0, 0.7961], ["As", "9b", 0.1592, 0.7087, 0.7682], ["As", "9b", 0.1731, 0.4628, 0.5254], ["As", "9b", 0.1721, 0.7137, 0.2587], ["As", "9b", 0.1726, 0.4686, 0.0099]], "relaxed_in": "r²SCAN+rVV10", "starting_structure": "a guess, made by putting other elements into another crystal's structure, and relaxing or resizing it with learned potentials"}, "ground_state": {"method": "r²SCAN+rVV10", "program": "dft", "energy_above_hull_meV_per_atom": 0, "band_gap_eV": 1.22, "band_gap_with_spin_orbit_eV": 1.16, "magnetic_order": "none"}, "notes_on_the_results": {"notes": ["With 2% less and more volume (steps of 0.02 in ln V), and the shape and atoms relaxed, the pressure changes by +0.75 and −0.68 GPa, which is a bulk modulus of 35.9 GPa. Each 1% of volume changes a by 0.30% and c by 0.41%.", "The r²SCAN+rVV10 gap changes by +14 meV when squeezed and by −15 meV when stretched, so dE/d ln V is −0.73 eV and dE/dP is 20.4 meV per GPa.", "The least direct gap changes by +9 meV when squeezed and by −11 meV when stretched, so its dE/d ln V is −0.48 eV and its dE/dP is 13.3 meV per GPa.", "A slope of under 1 eV in the volume is within the method's error, so even its sign is unsure."]}, "run_times": {"this_property": ["r²SCAN+rVV10 relaxation in a fixed cell, 5 runs (29 atoms, 50 k-points): from 40 s (4 steps) to 68 s (5 steps) on 16 vCPUs (AMD EPYC), summing to 4.2 min.", "r²SCAN+rVV10 single point with band energies, 3 runs (29 atoms, 3×3×3 k-mesh, bands at 28 k-points): 34 to 37 s each on 16 vCPUs (AMD EPYC), summing to 1.8 min.", "Together these used 95 vCPU-minutes."]}}